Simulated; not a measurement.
{"formula": "Pd2Ge", "space_group": "P-62m", "property": "plasma frequency and Fermi velocity", "method": {"name": "r²SCAN", "program": "The DFT code and BoltzTraP2 26.3.1", "known_error": "In our tests on 28 metals, its plasma frequencies missed the measured ones by 13% in the median and were mostly too high, most of all in the magnets Fe and FeSn, at 1.7 and 2.6 times the measured."}, "notes": ["BoltzTraP2 interpolated the bands from 836 irreducible k-points. The sums over the Fermi surface are at 300 K, without spin–orbit coupling. The plasma frequency is Drude's, unscreened. All electrons are taken to have one mean free path λ, which isn't calculated. Correlations that make electrons heavier are left out."], "caution": "The crystal's structure or ground state is in some doubt; see the notes after the results.", "values": {"plasma_frequency_eV": 4.85, "rms_fermi_velocity_1e5_m_per_s": 8.07, "resistivity_times_mean_free_path_1e-16_ohm_m2": 17.3, "lowest_plasma_frequency_eV": 4.54, "highest_plasma_frequency_eV": 5.4, "resistivity_times_mean_free_path_along_best_axis_1e-16_ohm_m2": 13.8, "resistivity_times_mean_free_path_along_worst_axis_1e-16_ohm_m2": 19.8}, "structure": {"cell": {"a": 6.66, "c": 3.526}, "sites": [["Pd", "3f", 0.3935, 0, 0], ["Pd", "3g", 0.7333, 0, 0.5], ["Ge", "1a", 0, 0, 0], ["Ge", "2d", "1/3", "2/3", 0.5]], "relaxed_in": "r²SCAN", "starting_structure": "a calculated one from the Materials Project"}, "ground_state": {"method": "r²SCAN", "program": "dft", "energy_above_hull_meV_per_atom": 0, "magnetic_order": "none"}, "notes_on_the_results": {"notes": ["The plasma frequency is 4.54 eV in the ab plane and 5.40 along c, with a root mean square of 4.85.", "The resistivity times λ is 19.8 × 10⁻¹⁶ Ω m² in the ab plane and 13.8 along c, with a harmonic mean of 17.3.", "The remaining notes are on the crystal's structure and ground state.", "Learned potentials relaxed some other structures of this formula and put them higher, and DFT didn't calculate them, so one may still be lower."]}, "run_times": {"this_property": ["r²SCAN single point with band energies, 2 runs (9 atoms, 396 k-points): 25 s (bands at 56 k-points) and 38 s (bands at 140 k-points) on 4 vCPUs (AMD EPYC).", "r²SCAN single point with band energies, 5 runs (9 atoms, 396 k-points): from 20 s (bands at 320 k-points) to 86 s (bands at 836 k-points) on 16 vCPUs (AMD EPYC), summing to 4.2 min.", "BoltzTraP2, band interpolation and Boltzmann transport, 4 runs (9 atoms, 4 bands): from 7 s (336 irreducible k-points) to 11 s (836 irreducible k-points) on 4 vCPUs (AMD EPYC), summing to 35 s.", "Together these used 73 vCPU-minutes."]}}